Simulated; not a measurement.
{"formula": "VMo2Se2S4", "space_group": "P3m1", "property": "lattice thermal conductivity", "of": {"temperature_K": 300}, "method": {"name": "harmonic phonons by finite displacements in r²SCAN+rVV10", "program": "Our DFT code for the forces and phonopy 4.13 for the interpolation, with our own scripts for the force constants and sums", "known_error": "In our tests of r²SCAN, 11 of 136 crystals with a measured structure had an imaginary mode, and in 7 crystals whose lowest mode was at 20i to 73i cm⁻¹, VASP's lay within 9 cm⁻¹ of it."}, "notes": ["The remaining notes are on the crystal's structure and ground state.", "r²SCAN+rVV10 can choose the wrong magnetic order, or give one to a crystal that really has none."], "caution": "Some of these results are doubtful; see the notes after them.", "structure": {"cell": {"a": 3.217, "c": 19.426}, "sites": [["V", "1a", 0, 0, 0], ["Mo", "1a", 0, 0, 0.3549], ["Mo", "1b", "1/3", "2/3", 0.6732], ["Se", "1b", "1/3", "2/3", 0.083], ["Se", "1b", "1/3", "2/3", 0.917], ["S", "1a", 0, 0, 0.5938], ["S", "1a", 0, 0, 0.7526], ["S", "1b", "1/3", "2/3", 0.2755], ["S", "1b", "1/3", "2/3", 0.4343]], "relaxed_in": "r²SCAN+rVV10", "starting_structure": "a calculated one from the Alexandria database"}, "values": {"conductivity_W_per_m_K": null}, "ground_state": {"method": "r²SCAN+rVV10", "program": "our DFT code", "energy_above_hull_meV_per_atom": 29, "magnetic_order": "ferromagnetic", "kind_of_order_is_decided_in_this_method": false}, "notes_on_the_results": {"notes": ["No conductivity was calculated, since the Boltzmann equation needs every phonon to be real.", "With so small a gap the electrons are smeared by 0.15 eV, as a metal's are, which can put some of them across it.", "There are imaginary modes at 2 of the 8 wavevectors that were calculated. The lowest calculated mode is 12i cm⁻¹ at A. It has 35% of its kinetic energy on Mo, 31% on Se, 23% on S and 10% on V, and moves the atoms mostly perpendicular to c. So the crystal would probably distort at 0 K, unless zero-point motion prevents it. Heat can make such a structure stable, which harmonic phonons can't show.", "The remaining notes are on the crystal's structure and ground state.", "The magnetic order is undecided, since the lowest states are too close to rank with confidence.", "Calculated moments can open a gap as narrow as this crystal's in one that is really a metal, as r²SCAN's do in TaSe₂, though a real gap may also be wider."]}, "run_times": {"this_property": ["Our DFT code, r²SCAN+rVV10 single point, 135 runs (spin-polarised): from 39 s (9 atoms, 648 k-points) to 11 min (54 atoms, 108 k-points) on 16 vCPUs, summing to 8.7 h.", "phonopy, phonon spectrum and thermal properties from given force constants (9 atoms): 2 s on 4 vCPUs (AMD EPYC).", "phonopy, phonon density of states from given force constants (9 atoms): 2 s on 4 vCPUs (AMD EPYC).", "Together these used 139 vCPU-hours."]}}